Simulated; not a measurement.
{"formula": "Ti4CrC5", "space_group": "R-3m", "property": "surface energy and work function", "of": {"face": "(0 0 0 1)", "termination": "half a plane of Cr, with C at 1.13 Å beneath it as cut"}, "method": {"name": "r²SCAN on a slab", "program": "dft", "known_error": "In our r²SCAN tests on four faces of Fe and Ni, work functions were 0.25 to 1.0 eV too low, and Fe's mean surface energy matched measurement; other magnets' are untested."}, "notes": ["The slab was started in the crystal's magnetic order, and no other was tried at the face.", "The surface stress is rough: in our test on one face of a metal, it went from 0.8 to 1.9 N/m with the mesh and the thickness.", "The moments are sizes, for each element's outermost atoms, however deep those lie. Each is within a sphere whose radius is about 0.4 of its atom's shortest bond, so a change in that bond at the face changes the value by that alone.", "The cut leaves half of one plane on each side, and a face that ends in a whole plane can have very different values.", "The cut breaks 37.5 Cr–C (2.09 Å), 37.5 Ti–Cr (2.97 Å) and 25.0 Cr–Cr (3.04 Å) bonds per nm², for the two new faces together.", "The slab is bare and stoichiometric. A learned potential (PET-OMat) chose its cut and starting positions, from which r²SCAN relaxed it. A reconstruction may have been missed, and no other thickness was tried.", "The remaining notes are on the crystal's structure and ground state.", "r²SCAN puts the magnetic metals Cr, Fe and Co too low in energy beside many of their compounds, so one that has been made can seem unstable, most of all where that element is among its competing phases.", "r²SCAN can give a metal moments that are too large, or that the real one lacks, and can choose the wrong order."], "caution": "The crystal's structure or ground state is in some doubt; see the notes after the results.", "values": {"surface_energy_J_per_m2": 3.14, "work_function_eV": 4.24, "tensile_surface_stress_averaged_over_directions_N_per_m": -1.6, "outer_atoms_move_out_from_slab_middle_A": {"Cr": -0.3}, "moment_within_spheres_of_topmost_atoms_μB": {"Cr": 1.42}, "their_moment_within_spheres_in_the_crystal_μB": {"Cr": 1.75}}, "structure": {"cell": {"a": 3.04, "c": 36.906}, "sites": [["Ti", "6c", 0, 0, 0.2005], ["Ti", "6c", 0, 0, 0.3983], ["Cr", "3a", 0, 0, 0], ["C", "3b", 0, 0, 0.5], ["C", "6c", 0, 0, 0.0985], ["C", "6c", 0, 0, 0.3027]], "relaxed_in": "r²SCAN", "starting_structure": "a calculated one from the Materials Project", "slab": {"atoms": 40, "thickness_A": 24.6, "surface_cell": {"a": 3.04, "b": 5.26, "gamma": 90.0}}}, "ground_state": {"method": "r²SCAN", "program": "dft", "energy_above_hull_meV_per_atom": 30, "magnetic_order": "antiferromagnetic", "kind_of_order_is_decided_in_this_method": false}, "notes_on_the_results": {"notes": ["The remaining notes are on the crystal's structure and ground state.", "The magnetic order is undecided, since the lowest states are too close to rank with confidence."]}, "run_times": {"this_property": ["The learned potential PET-OMat, first guess at the structure, which DFT may not use (20 atoms): 8 s on 4 vCPUs (Intel Xeon).", "The learned potential PET-OMat, screening and relaxations of candidate slabs, 4 runs: from 49 s (at most 96 atoms, 1 face) to 3.3 min (at most 170 atoms, 10 faces) on 16 vCPUs, summing to 6.8 min.", "r²SCAN relaxation in a fixed cell, 4 runs (spin-polarised, cell with vacuum): from 93 s (40 atoms, 84 k-points, 5 steps) to 6.5 min (80 atoms, 24 k-points, 8 steps) on 16 vCPUs (Intel Xeon), summing to 19 min.", "r²SCAN single point, 7 runs (spin-polarised): from 1.9 min (20 atoms, 1,350 k-points) to 8.0 min (80 atoms, 54 k-points, cell with vacuum) on 16 vCPUs (Intel Xeon), summing to 33 min.", "Together these used 16 vCPU-hours.", "These runs were for 4 cuts of its faces together."]}}